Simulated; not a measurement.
{"series": "Interstitial C at the dislocations of Ge", "what_changes": "the dislocation", "about": "These values are gathered from the members' own records, and the series may have further members that aren't given here. A pair of members is compared in the methods that have both. The methods disagree on it if two put it in opposite orders, each by more than any stated margin, and it's otherwise too close to tell if one is within that margin. Signs are counted likewise. A percentage is null where the mean size is within the margin. Agreement between methods doesn't show that they're right.", "quantities": [{"quantity": "the binding energy at the best place found, with the Fermi level at mid-gap unless a note says otherwise, in eV (positive for attraction)", "methods_and_checks": ["Plane-wave PAW DFT, on periodic arrays of dislocations 1 to 4 nm apart. r²SCAN relaxed the structures, and the other methods are single points. This kind of calculation missed its small check against measurements. In Si, r²SCAN binds neutral O 44% and neutral B 90% more strongly than measured, and neutral Au 53% more weakly, though measurements average over sites. A weaker check of sites, mostly against images of nitride alloys, passed with 9 of 10: in eight cases in GaN, AlN and diamond (four from one experiment) r²SCAN puts the solute on the observed side of the core, as its size alone would, and in GaN it picks the dislocation that gathers more Al, but not the one that gathers more Mg. Binding energies in other hosts, and the charge levels, are unchecked."], "members": [{"member": "30° Shockley partial", "note": "Its charge is −1 at the core and 0 in the perfect crystal. Its record lists doubts.", "r²SCAN": 1.83, "HSE06": 1.8, "dielectric-dependent r²SCAN hybrid": 1.86}, {"member": "90° Shockley partial (double period)", "note": "Its charge is −1 at the core and 0 in the perfect crystal. Its record lists doubts.", "r²SCAN": 2.18, "HSE06": 2.18, "dielectric-dependent r²SCAN hybrid": 2.22}, {"member": "90° Shockley partial (single period)", "note": "Its charge is −1 at the core and 0 in the perfect crystal. Its record lists doubts.", "r²SCAN": 2.6, "HSE06": 2.59, "dielectric-dependent r²SCAN hybrid": 2.65}, {"member": "Lomer edge dislocation", "note": "Its charge is 0 at the core and +1 in the perfect crystal. Its Fermi level is 12% of the way up the gap. In r²SCAN the clean cell would itself take up charge at that Fermi level, so the neutral line isn't the true reference there. Its record lists other doubts."}, {"member": "perfect screw dislocation (glide set)", "note": "Its Fermi level is 48% of the way up the gap. In r²SCAN the clean cell would itself take up charge at that Fermi level, so the neutral line isn't the true reference there. Its record lists other doubts.", "r²SCAN": 2.32, "HSE06": 2.44, "dielectric-dependent r²SCAN hybrid": 2.32}]}]}